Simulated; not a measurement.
{"formula": "MgAlF5", "space_group": "C2/c", "property": "orbital make-up of the electronic states", "method": {"name": "r²SCAN, with Löwdin's projections of the states", "program": "our DFT code", "known_error": "In our tests on 61 crystals, our DFT code and VASP agreed within 0.05 eV on a centre and 1 point on a share nine times in ten, but another choice of orbitals often changes a share by 10 to 60% of itself, and typically moves a centre by 0.1 eV, or by 0.3 for an early metal's d and 0.7 for a metal's p."}, "notes": ["Our DFT code projects the states on free atoms' orbitals, made orthogonal by Löwdin's method, and our own script averages over energy, so counts and shares are approximate.", "A shell's centre is the mean energy of the middle 80% of its filled states, over all its element's atoms, and its marks are the means around their 10% and 90% points. Its count includes its share of the bonds, so a formally empty shell has one too.", "What a shell has below the lowest energy that is counted, as in the 2s bands of N, O and F, is left out, so its count can be short.", "Energies are from the valence-band top, and states are counted down to −12 eV. A shell may have gaps between its marks, so its centre is a mean and needn't be a level. Weight in a distant band can pull a mark far out, and the centre too.", "The shares of the highest filled and the lowest empty state are means over any states that are degenerate with them. Those within 0.3 eV can differ, since a flatter band nearby can outweigh that state.", "The remaining notes are on the crystal's structure and ground state.", "The gap of a halide in r²SCAN is typically 25 to 35% too narrow, by our tests."], "caution": "Some of these results are doubtful; see the notes after them.", "structure": {"cell": {"a": 8.145, "b": 5.945, "c": 7.04, "beta": 115.81}, "sites": [["Mg", "4e", 0, 0.4695, 0.25], ["Al", "4a", 0, 0, 0], ["F", "4e", 0, 0.0863, 0.25], ["F", "8f", 0.0193, 0.296, 0.9636], ["F", "8f", 0.2399, 0.0325, 0.6273]], "relaxed_in": "r²SCAN", "starting_structure": "a calculated one from the Open Quantum Materials Database"}, "values": {"filled_shells": {"Al 3p": {"electrons_per_atom": 0.5, "centre_eV": -3.58, "lower_mark_eV": -5.2, "upper_mark_eV": -1.7}, "F 2p": {"electrons_per_atom": 5.7, "centre_eV": -2.11, "lower_mark_eV": -4.4, "upper_mark_eV": -0.5}}, "shares_within_0.3_eV_of_the_valence_band_top_percent": {"F 2p": 100}, "shares_within_0.3_eV_of_the_conduction_band_bottom_percent": {"Al 3p": 2, "F 2p": 1, "the rest": 97}, "shares_of_the_highest_filled_state_percent": {"F 2p": 100}, "shares_of_the_lowest_empty_state_percent": {"the rest": 100}}, "ground_state": {"method": "r²SCAN", "program": "our DFT code", "energy_above_hull_meV_per_atom": 38, "magnetic_order": "none"}, "notes_on_the_results": {"notes": ["The rest of the states lies in shells that aren't named, such as most elements' outer s, or in no orbital, as between the atoms. At the conduction-band bottom it is so large that the named shells are a poor description. Most metals' empty p shells aren't projected on, so their neighbours' counts and shares take in part of that weight."]}, "run_times": {"this_property": ["Our DFT code, r²SCAN single point with density of states (14 atoms, 144 k-points, 1,296-point k-mesh for the density of states): 16 s on 16 vCPUs (AMD EPYC)."]}}